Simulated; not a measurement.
{"formula": "CaIn2F8", "space_group": "C2/m", "property": "point defect", "of": {"defect": "In on Ca's site"}, "method": {"name": "HSE06 supercell at one k-point, with the atoms held where r²SCAN left them after a search in PBEsol, and corrected for its size", "program": "VASP 6.6.1, with our DFT code for the band gap and the permittivities, and pydefect 0.10.1 for the correction"}, "notes": ["Charges from +1 to −1 were calculated, in a supercell of 88 atoms whose images lie 11.5 Å apart. There, at one mean-value k-point, away from Γ, VASP relaxed eleven defect structures with PBEsol, and then, with r²SCAN, the best at each charge that the defect held. A relaxation stops, often at its first step in the second functional, once it is predicted to gain under 4 meV more in the first or 8 meV in the second, and that gain is counted. One that runs out of steps may have up to 50 meV left. The size correction (after Kumagai and Oba) uses a static permittivity of 5.0 to 10.6 by axis.", "Only the nearest neighbours are listed, so longer bonds may be left out.", "The remaining notes are on the crystal's structure and ground state.", "The gap of a halide in r²SCAN is typically 25 to 35% too narrow, by our tests."], "caution": "Some of these results are doubtful; see the notes after them.", "structure": {"cell": {"a": 8.886, "b": 6.689, "c": 5.512, "beta": 103.21}, "sites": [["Ca", "2a", 0, 0, 0], ["In", "4i", 0.3192, 0, 0.5561], ["F", "4i", 0.1883, 0, 0.811], ["F", "4i", 0.438, 0, 0.2683], ["F", "8j", 0.1433, 0.1921, 0.3206]], "relaxed_in": "r²SCAN", "starting_structure": "a calculated one from the Alexandria database"}, "values": {"host_band_gap_eV": 6.9, "stable_charges": [1, -1], "further_charges_may_be_stable": true, "transition_levels": [{"charges": "+1/-1", "above_valence_band_eV": 6.12, "below_conduction_band_eV": 0.78}]}, "ground_state": {"method": "r²SCAN", "program": "our DFT code", "energy_above_hull_meV_per_atom": 33, "magnetic_order": "none"}, "notes_on_the_results": {"notes": ["VASP then ran HSE06 on three of the defect's structures and on the perfect cell, with the atoms held. Those are the states that were stable in r²SCAN or might become so, and the hybrid hasn't tested any other charge. The valence-band top is the perfect cell's highest level, moved by r²SCAN's step from its k-point to the true top, and the gap of 6.9 eV is HSE06's by our DFT code.", "As the Fermi level rises through the gap, the defect's charge goes from +1 to −1. (+1/−1) lies 6.12 eV above the valence-band top and 0.78 eV below the conduction-band bottom. It takes more than one electron at once, but there the charge 0 lies 0.04 eV higher, so near that a negative U isn't shown.", "Counting from the valence-band top, the study from r²SCAN's energies, in the same gap, has (+1/0) at 6.04 eV; (0/−1) at 6.13 eV.", "At a charge of +1, it has 6 F at 2.03 to 2.14 Å, where Ca had 6 F at 2.16 to 2.32 Å. At a charge of −1, it has 6 F at 2.35 to 2.59 Å, where Ca had 6 F at 2.16 to 2.32 Å.", "HSE06 often makes so wide a gap too narrow, by a few tenths of an eV or, in the widest, by over 2 eV, so levels may lie further from one edge or both than is given, and one just inside the true gap may be missed."], "on_the_method": {"known_error": "This sort of defect wasn't checked systematically, but donors' levels deeper than 0.1 eV were 0.3 eV from measured ones on average, and anion vacancies' 0.5 eV."}}, "run_times": {"this_property": ["Our DFT code, r²SCAN single point (11 atoms, 60 k-points): 13 s on 4 vCPUs (Intel Xeon).", "Our DFT code, HSE06 single point (11 atoms, 36 k-points): 15 s on 16 vCPUs (AMD EPYC).", "Our DFT code, r²SCAN single point with band energies (11 atoms, 147 k-points, bands at 4 k-points): 11 s on 4 vCPUs (Intel Xeon).", "Our DFT code, r²SCAN DFPT Γ-point phonons, permittivity and Born charges with their ground state (11 atoms, 60 k-points, further k-points of its own for the field's response): 20 s on 16 vCPUs (AMD EPYC).", "pydefect, finite-size charge corrections, 12 runs: 2 to 3 s each on 4 vCPUs (AMD EPYC), summing to 28 s.", "Its runs, timed or not, include those on the perfect crystal, and the semilocal search for the defect's structures."]}}